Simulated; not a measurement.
{"formula": "CsRb2CdH5", "space_group": "I4/mcm", "property": "point defect", "of": {"defect": "interstitial Rb"}, "method": {"name": "r²SCAN supercell at one k-point, searched from several starting structures in PBEsol, corrected for its size, and set against HSE06's band edges", "program": "VASP 6.6.1, with our DFT code for the band edges and the permittivity, and pydefect 0.10.1 for the correction"}, "notes": ["Charges from +1 to −1 were calculated, in a supercell of 72 atoms whose images lie 11.4 Å apart. There, at one mean-value k-point, away from Γ, VASP relaxed eight defect structures with PBEsol, and then, with r²SCAN, the best at each charge that the defect held. A relaxation stops, often at its first step in the second functional, once it is predicted to gain under 4 meV more in the first or 8 meV in the second, and that gain is counted. One that runs out of steps may have up to 50 meV left. The size correction (after Kumagai and Oba) uses a static permittivity of 7.4 to 8.1 by axis.", "The remaining notes are on the crystal's structure and ground state.", "The gap in r²SCAN is typically 20 to 30% too narrow, by our tests."], "caution": "Some of these results are doubtful; see the notes after them.", "structure": {"cell": {"a": 8.079, "c": 12.334}, "sites": [["Cs", "4a", 0, 0, 0.25], ["Rb", "8h", 0.1804, 0.6804, 0], ["Cd", "4b", 0, 0.5, 0.25], ["H", "4c", 0, 0, 0], ["H", "16l", 0.1269, 0.6269, 0.3413]], "relaxed_in": "r²SCAN", "starting_structure": "a calculated one from the Alexandria database"}, "values": {"host_band_gap_eV": 3.79, "stable_charges": [1, 0], "transition_levels": [{"charges": "+1/0", "above_valence_band_eV": 3.59, "below_conduction_band_eV": 0.2, "kind": "probably a shallow donor"}], "formation_energy_with_fermi_level_at_valence_band_top_eV": {"+1": -0.46, "0": 3.12}, "formation_energy_with_fermi_level_in_mid_gap_eV": 1.43, "growth_for_these_energies": {"chemical_potentials_from_elements_at_0_K_eV": {"Rb": -0.19}, "in_equilibrium_with": ["solid Cs₃CdH₅ from the Materials Project", "solid Rb₃Cd₁₆ (structure by analogy)", "solid RbH from the Materials Project"]}, "unpaired_electrons": {"+1": 0, "0": 1}}, "ground_state": {"method": "r²SCAN", "program": "our DFT code", "energy_above_hull_meV_per_atom": 0, "magnetic_order": "none"}, "notes_on_the_results": {"notes": ["Aligned by the mean electrostatic potential, HSE06's valence-band top lies 0.46 eV below r²SCAN's, and its conduction-band bottom 0.16 eV above r²SCAN's, whose gap is 3.16 eV with the supercell's settings. Unless it is said below, a deep level stays put while those edges move, so its depth changes by that edge's shift.", "At a charge of 0 the electron has a wide orbital made of the band's own states, so that electron's energy is counted from the conduction-band bottom, and moves with it from r²SCAN to HSE06.", "At a charge of +1, it has 5 H at 2.55 to 2.97 Å, and one Cs atom has moved 0.9 Å away from it. At a charge of 0, with one unpaired electron and 43% of the atoms' spin on three Rb, it has 6 H at 2.54 to 3.04 Å, and one Rb atom has moved 1.4 Å away from it.", "By these energies the crystal can't form from H₂ at 1000 K and 1 bar (−0.71 eV for H), so the growth that needs the least of that gas is taken, whether or not it is the best. From its element at 0 K, whatever else that would form, it costs 0.19 eV less.", "The following capture's numbers are only for information, and aren't settled, since a carrier has a wide orbital, which so small a cell confines. At a charge of 0 the defect can capture a hole from the valence-band top, which frees 3.59 eV. The atoms then move, by 15.3 amu^½ Å in mass-weighted distance, and give 0.39 eV to phonons, so the emission peaks at 3.20 eV. Of that relaxation, 0.26 eV is the correction for the cell's size, mostly for the ions' polarisation beyond it. The motion and its forces are only those within the cell. By the forces that set off that motion, the phonons' mean energy is 66 meV, and so the Huang–Rhys factor is 5.8. That makes the band 0.38 eV wide at half its height in the cold, and 0.41 eV at 300 K. The two states' parabolas cross 6.6 eV up, which is the classical barrier to capture without light. Any error in HSE06's gap passes into these energies.", "With the Fermi level at the valence-band top, the formation energy is 7.08 eV at a charge of −1. By these runs that charge is never stable, and in a larger cell the defect may not keep it.", "With the Fermi level less than 0.46 eV above the valence-band top its energy is below zero, so it would form until it had pushed the Fermi level back.", "The level (+1/0) is probably shallow, since nearly all of its depth is the correction for the cell's size. Only its likeliest places were calculated, so a lower one may have been missed. Only the nearest neighbours are listed, so longer bonds may be left out. HSE06 often makes so wide a gap too narrow, by a few tenths of an eV or, in the widest, by over 2 eV, so levels may lie further from one edge or both than is given, and one just inside the true gap may be missed. The edges' error also passes into the formation energies of charged states, and of those with a shallow or localised carrier."], "on_the_method": {"known_error": "This sort of defect wasn't checked systematically, but donors' levels deeper than 0.1 eV were 0.4 eV from measured ones on average, and anion vacancies' 0.6 eV; formation energies were 0.5 eV off for Schottky and Frenkel pairs, nearly all in halides, and a like calculation of neutral oxygen vacancies was 0.8 eV off."}}, "run_times": {"this_property": ["Our DFT code, r²SCAN single point (18 atoms, 3×3×3 k-mesh): 7 s on 4 vCPUs (Intel Xeon).", "Our DFT code, HSE06 single point with band energies (18 atoms, 16 k-points, bands at 1 k-point): 44 s on 16 vCPUs (Intel Xeon).", "Our DFT code, r²SCAN single point with band energies (18 atoms, 75 k-points, bands at 4 k-points): 11 s on 4 vCPUs (Intel Xeon).", "Our DFT code, r²SCAN DFPT Γ-point phonons, permittivity and Born charges with their ground state (18 atoms, 3×3×3 k-mesh, further k-points of its own for the field's response): 42 s on 16 vCPUs (Intel Xeon).", "pydefect, finite-size charge corrections, 11 runs: 1 to 2 s each on 4 vCPUs (AMD EPYC), summing to 18 s.", "Its runs, timed or not, include those on the perfect crystal, and any on an element, but not those behind its hull of competing phases."]}}